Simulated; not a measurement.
{"formula": "Ca3Ce2ZrP6", "space_group": "C2/m", "property": "relaxed structure and formation energy", "method": {"name": "r²SCAN", "program": "dft", "known_error": "On compounds other than oxides and halides in our tests, it missed measured formation enthalpies by 0.06 eV per atom and volumes by 1.6% on average. Its competing phases and elements may have used any of our builds. Put on one zero, their energies agreed within 0.13 meV per atom in nine of ten, but about one magnetic run in fifty ended in another state."}, "notes": ["A learned potential took the relaxation's first steps, and DFT finished it. No distortion of lower symmetry was looked for, except any that an order of spins or orbitals brings, so the crystal may be unstable against one.", "The hull is built from a list of measured and predicted phases of these elements, in the same method. Most of those were relaxed by a learned potential and then loosely by DFT, which in a few left the potential's cell as it was.", "In our tests the cohesive energies of 22 transition metals missed by 0.4 eV per atom on average, and a compound carries its elements' errors in proportion.", "A label such as Ca1 counts that element's sites, in the structure's order.", "Our list of phases has no other structure of this formula, so none was compared.", "r²SCAN leaves the 4f electron of trivalent Ce at the Fermi level, which can make an insulator a metal. A partly filled 4f shell has several states in r²SCAN, and a calculation can end in one that is up to 0.1 eV per atom above the lowest."], "caution": "Some of these results are doubtful; see the notes after them.", "values": {"formation_energy_eV_per_atom": -1.504, "energy_above_hull_meV_per_atom": 9, "cohesive_energy_eV_per_atom": 4.85, "band_gap_eV": 0.61, "gap_is_direct": false, "least_direct_gap_eV": 0.81, "density_g_per_cm3": 3.98, "volume_Å3_per_atom": 23.55, "magnetic_order": "none", "dimensions_of_bonding": 3, "is_polar": false, "nearest_neighbours_Å": {"Zr–P": 2.71, "Ce–P": 2.82, "Ca–P": 2.92}, "neighbours": {"Ca1": "6 P (4 at 2.92 and 2 at 3.02 Å) [CaP₆ octahedron, angles 84 to 96°]", "Ca2": "6 P (2 at 2.92, 2 at 2.93 and 2 at 3.00 Å) [CaP₆ octahedron, angles 84 to 94°]", "Ce": "6 P (2 at 2.82 and 4 at 2.83 Å) [CeP₆ octahedron, angles 84 to 94°]", "Zr": "6 P (2 at 2.71 and 4 at 2.72 Å) [ZrP₆ octahedron]", "P1": "1 Zr at 2.71 Å, 2 Ce at 2.82 Å and 3 Ca (2 at 2.93 and 1 at 3.02 Å)", "P2": "1 Zr at 2.72 Å, 2 Ce at 2.83 Å and 3 Ca (2 at 2.92 and 1 at 3.00 Å)"}, "lowest_mixture_of_other_formulas": [{"formula": "CaCe5P6", "space_group": "C2/m", "share_of_atoms": 0.4, "formation_energy_eV_per_atom": -1.693, "structure_is_from": "Alexandria"}, {"formula": "CaZrP2", "space_group": "R-3m", "share_of_atoms": 0.333, "formation_energy_eV_per_atom": -1.482, "structure_is_from": "Alexandria"}, {"formula": "CaP", "space_group": "P-62m", "share_of_atoms": 0.267, "formation_energy_eV_per_atom": -1.283, "structure_is_from": "the Materials Project"}], "energy_above_that_mixture_meV_per_atom": 9}, "structure": {"cell": {"a": 7.013, "b": 12.149, "c": 7.036, "beta": 109.46}, "sites": [["Ca", "2a", 0, 0, 0], ["Ca", "4g", 0, 0.332, 0], ["Ce", "4h", 0, 0.1664, 0.5], ["Zr", "2d", 0, 0.5, 0.5], ["P", "4i", 0.2554, 0, 0.7286], ["P", "8j", 0.2369, 0.3394, 0.7291]], "relaxed_in": "r²SCAN", "before_relaxation": {"source": "a calculated one from the Alexandria database", "space_group": "C2/m", "cell": {"a": 7.013, "b": 12.149, "c": 7.033, "beta": 109.47}, "sites": [["Ca", "2a", 0, 0, 0], ["Ca", "4g", 0, 0.3319, 0], ["Ce", "4h", 0, 0.1664, 0.5], ["Zr", "2d", 0, 0.5, 0.5], ["P", "4i", 0.2553, 0, 0.7287], ["P", "8j", 0.237, 0.3392, 0.7291]]}}, "notes_on_the_results": {"notes": ["With a gap as narrow as this crystal's, r²SCAN can put the wrong valley lowest, as it does in Ge.", "Through its 6 P, each Ca shares edges with 6 Ca, 4 Ce and 2 Zr, and corners with 4 Ce and 2 Zr. Through its 6 P, Ce shares edges with 6 Ca, 3 Ce and 3 Zr, and corners with 6 Ca. Through its 6 P, Zr shares edges with 6 Ca and 6 Ce, and corners with 6 Ca.", "The formation energy is relative to fcc Ca, fcc Ce, ω-Zr (lower in r²SCAN than its usual form) and black P (measured enthalpies usually start from red P or else from white P, which lies higher).", "No moments survive from a start with parallel spins.", "The band gap is indirect, from Γ to the zone-boundary point k = (0, 1, 0). The least direct gap lies at Γ. Here k is in the reciprocal axes of the conventional cell.", "At its size, the gap in r²SCAN is typically 20 to 40% too narrow, by our tests, and can be under half the real one.", "Its Ce comes out tetravalent, with no moment, which is doubtful in a compound without N, O, F or Cl: in our tests Ce was trivalent in all 30 such compounds that had a gap and a measured structure, though most of their formulas ask for that. So the real crystal, if it exists, may have moments on Ce, and then a narrower gap or none, whatever the method's usual error."]}, "run_times": {"relaxation_and_ground_state": ["The learned potential PET-MAD, first guess at the structure, which DFT may not use (12 atoms): 10 s on 4 vCPUs (AMD EPYC).", "r²SCAN single point, 2 runs (12 atoms): 25 s (135 k-points) and 32 s (36 k-points, spin-polarised) on 4 vCPUs (Intel Xeon).", "r²SCAN single point (12 atoms, 192 k-points): 14 s on 16 vCPUs (Intel Xeon).", "r²SCAN relaxation (12 atoms, 4×4×4 k-mesh, 5 steps): 14 s on 16 vCPUs (Intel Xeon).", "r²SCAN single point with band energies (12 atoms, 100 k-points, bands at 151 k-points): 21 s on 16 vCPUs (Intel Xeon).", "r²SCAN single point with band energies (12 atoms, 100 k-points, bands at 18 k-points): 19 s on 4 vCPUs (Intel Xeon).", "Together these used 19 vCPU-minutes."]}}